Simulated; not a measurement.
{"formula": "Ba3Co10O17", "space_group": "R-3m", "property": "vacancy", "of": {"defect": "O vacancy", "site": ["O", "9e", 0.5, 0, 0], "charge": 0}, "method": {"name": "r²SCAN+U (U = 2.3 eV on Co) supercell, relaxed in a fixed cell", "program": "dft", "known_error": ""}, "notes": ["It is in a ferromagnetic supercell of 90 atoms that repeats every 9.8 Å.", "The crystal is a metal, so the vacancy's electrons weren't started on chosen atoms, where a U might hold them.", "With a U, the energy of elemental O has a shift that is fitted to measured formation enthalpies.", "In the compound the chemical potential of O is at most its element's, and wherever it is lower, the vacancy costs less by as much.", "An element's sites are numbered in the order in which the structure lists them.", "The remaining notes are on the crystal's structure and ground state.", "r²SCAN+U can choose the wrong magnetic order, or give one to a crystal that really has none."], "caution": "The crystal's structure or ground state is in some doubt; see the notes after the results.", "values": {"formation_energy_with_its_atom_put_in_its_element_eV": 1.0, "the_same_with_no_atom_moved_eV": 1.81, "element_as": "O₂'s fitted energy", "change_of_net_moment_muB": 1.3}, "structure": {"cell": {"a": 5.683, "c": 35.786}, "sites": [["Ba", "3a", 0, 0, 0], ["Ba", "6c", 0, 0, 0.3995], ["Co", "3b", 0, 0, 0.5], ["Co", "6c", 0, 0, 0.0878], ["Co", "6c", 0, 0, 0.2317], ["Co", "6c", 0, 0, 0.3045], ["Co", "9d", 0.5, 0, 0.5], ["O", "6c", 0, 0, 0.1404], ["O", "9e", 0.5, 0, 0], ["O", "18h", 0.153, 0.847, 0.1971], ["O", "18h", 0.1518, 0.8482, 0.7347]], "relaxed_in": "r²SCAN+U (U = 2.3 eV on Co)", "starting_structure": "a measured one from the Crystallography Open Database"}, "ground_state": {"method": "r²SCAN+U", "program": "dft", "energy_above_hull_meV_per_atom": 43, "magnetic_order": "ferromagnetic", "kind_of_order_is_decided_in_this_method": false}, "notes_on_the_results": {"notes": ["Of the sites that DFT relaxed, the cheapest is O2.", "Relaxing moves the nearest atoms: 2 Co by 0.09 Å outwards.", "A learned potential (PET-OMat) gave DFT its first guess, and found no other low minimum by pushing the atoms around this vacancy. Further sites were relaxed only with that potential, which puts O3 and O1 higher, though it can misrank them, but can't rule out O4.", "Low-spin Co may turn high-spin when it takes an electron. No run began with that state, which might be lower.", "The remaining notes are on the crystal's structure and ground state.", "The magnetic order is undecided, since a search that included doubled cells couldn't be completed, and an order in one may lie lower.", "The ground state's Fermi level lies about 1.5 eV below a gap of about 0.3 eV, with 3 holes between them for every 30 atoms.", "The crystal comes out as a metal with its U, which suits insulators: a U favours moments, and an order of charges or orbitals that would open a gap can be missed."]}, "run_times": {"this_property": ["The learned potential PET-OMat, relaxations of a supercell with a vacancy (89 atoms, 4 defect positions): 66 s on 16 vCPUs (AMD EPYC).", "r²SCAN+U relaxation in a fixed cell, 2 runs (18 k-points, spin-polarised, 5 steps): 2.3 min (90 atoms) and 3.5 min (89 atoms) on 16 vCPUs (AMD EPYC).", "r²SCAN+U single point, 4 runs (spin-polarised): from 32 s (30 atoms, 54 k-points) to 19 min (89 atoms, 168 k-points) on 16 vCPUs (AMD EPYC), summing to 32 min.", "Together these used 10 vCPU-hours.", "Its runs, timed or not, include those on the perfect crystal, but not any shared ones behind its element's energy."]}}